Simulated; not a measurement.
{"formula": "FeCo3Ga2", "space_group": "P4/mmm", "property": "surface energy and work function", "of": {"face": "(0 0 1)", "termination": "half a plane of Co, with Ga at 1.42 Å, Co at 2.86 Å and Fe at 4.23 Å beneath it as cut"}, "method": {"name": "r²SCAN on a slab", "program": "dft", "known_error": "In our r²SCAN tests on four faces of Fe and Ni, work functions were 0.25 to 1.0 eV too low, and Fe's mean surface energy matched measurement; other magnets' are untested."}, "notes": ["The slab was started in the crystal's magnetic order, and no other was tried at the face.", "The surface stress is rough: in our test on one face of a metal, it went from 0.8 to 1.9 N/m with the mesh and the thickness.", "The moments are sizes, for each element's outermost atoms, however deep those lie. Each is within a sphere whose radius is about 0.4 of its atom's shortest bond, so a change in that bond at the face changes the value by that alone.", "The cut leaves half of one plane on each side, and a face that ends in a whole plane can have very different values.", "The slab is bare and stoichiometric. A learned potential (PET-OMat) chose its cut and starting positions, from which r²SCAN relaxed it. A reconstruction may have been missed, and no other thickness was tried.", "The remaining notes are on the crystal's structure and ground state.", "r²SCAN puts the magnetic metals Cr, Fe and Co too low in energy beside many of their compounds, so one that has been made can seem unstable, most of all where that element is among its competing phases.", "r²SCAN can give a metal moments that are too large, or that the real one lacks, and can choose the wrong order."], "caution": "Some of these results are doubtful; see the notes after them.", "structure": {"cell": {"a": 2.873, "c": 8.456}, "sites": [["Fe", "1a", 0, 0, 0], ["Co", "1d", 0.5, 0.5, 0.5], ["Co", "2h", 0.5, 0.5, 0.1613], ["Ga", "2g", 0, 0, 0.3319]], "relaxed_in": "r²SCAN", "starting_structure": "a calculated one from the Alexandria database", "slab": {"atoms": 24, "thickness_A": 16.9, "surface_cell": {"a": 2.87, "b": 5.75, "gamma": 90.0}}}, "values": {"surface_energy_J_per_m2": 2.22, "work_function_eV": 4.07, "tensile_surface_stress_averaged_over_directions_N_per_m": 0.8, "outer_atoms_move_out_from_slab_middle_A": {"Co": -0.22}, "moment_within_spheres_of_topmost_atoms_μB": {"Co": 1.52, "Fe": 3.07}, "their_moment_within_spheres_in_the_crystal_μB": {"Co": 0.65, "Fe": 3.07}}, "ground_state": {"method": "r²SCAN", "program": "dft", "energy_above_hull_meV_per_atom": 25, "magnetic_order": "ferrimagnetic"}, "notes_on_the_results": {"notes": ["The final run, on a finer mesh than the relaxation's, leaves forces of up to 0.13 eV/Å, so the moves are rough.", "The cut breaks 48.5 Co–Ga (2.48 Å), 24.2 Co–Co (2.86 to 2.87 Å) and 12.1 Ga–Ga (2.84 Å) bonds per nm², for the two new faces together.", "Another cut of this face gives 2.33 J/m², as the mean of its two sides.", "Another cut of this face gives 2.25 J/m², as the mean of its two sides.", "The remaining notes are on the crystal's structure and ground state.", "Another structure of this formula, one built by analogy with a form of TiCo₃Ga₂, in space group P-3m1, lies 18 meV per atom below the crystal."]}, "run_times": {"this_property": ["The learned potential PET-OMat, first guess at the structure, which DFT may not use (6 atoms): 6 s on 4 vCPUs (AMD EPYC).", "The learned potential PET-OMat, screening and relaxations of candidate slabs, 3 runs (at most 96 atoms): from 22 s (1 face) to 2.0 min (14 faces) on 16 vCPUs, summing to 3.3 min.", "r²SCAN relaxation in a fixed cell, 6 runs (spin-polarised, cell with vacuum): from 13 s (12 atoms, 169 k-points, 5 steps) to 11 min (48 atoms, 49 k-points, 7 steps) on 16 vCPUs, summing to 14 min.", "r²SCAN single point, 12 runs (spin-polarised): from 17 s (6 atoms, 2,888 k-points) to 6.2 min (48 atoms, 100 k-points, cell with vacuum) on 16 vCPUs (Intel Xeon), summing to 21 min.", "Together these used 10 vCPU-hours.", "These runs were for 6 cuts of its faces together."]}}